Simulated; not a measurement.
{"formula": "CrS2", "space_group": "R3m", "property": "band gap", "method": {"name": "HSE06, without phonons or spin–orbit coupling", "program": "dft", "known_error": "In our tests on 44 magnetic insulators of 3d metals, HSE06 missed the measured gap, mostly an edge of absorption, by 0.7 eV on average, and was usually too wide."}, "notes": ["Whether the gap is direct is judged in the zone of the magnetic cell, which is 4 times as large as the crystal's primitive cell and folds its bands.", "HSE06 can open a false gap in a magnetic chalcogenide, pnictide or intermetallic compound of V, Cr, Fe, Co or Ni that is really a metal, or make a real gap far too wide: in one of our tests three times the measured one.", "The remaining notes are on the crystal's structure and ground state.", "r²SCAN+rVV10 can choose the wrong magnetic order, or give one to a crystal that really has none."], "caution": "The crystal's structure or ground state is in some doubt; see the notes after the results.", "values": {"band_gap_eV": 1.04, "gap_type": "indirect", "least_direct_gap_eV": 1.13}, "structure": {"cell": {"a": 3.111, "c": 18.145}, "sites": [["Cr", "3a", 0, 0, 0], ["S", "3a", 0, 0, 0.2533], ["S", "3a", 0, 0, 0.4134]], "relaxed_in": "r²SCAN+rVV10", "starting_structure": "a calculated one from the Alexandria database"}, "ground_state": {"method": "r²SCAN+rVV10", "program": "dft", "energy_above_hull_meV_per_atom": 177, "band_gap_eV": 0.68, "magnetic_order": "antiferromagnetic"}, "notes_on_the_results": {"notes": ["The remaining notes are on the crystal's structure and ground state.", "Another structure of this formula, one from the Materials Project in space group P-3m1, lies 56 meV per atom below the crystal.", "A non-collinear magnetic order, of which none was calculated, is likely to be lower.", "In its magnetic order, a distortion strains the crystal by up to 0.4%, which is averaged out in the structure that is given."]}, "run_times": {"this_property": ["HSE06 single point with band energies (12 atoms, 48 k-points, bands at 6 k-points, spin-polarised): 96 s on 16 vCPUs (AMD EPYC).", "PBEsol+U single point, 4 runs (12 atoms, 15 k-points, spin-polarised): 9 to 11 s each on 4 vCPUs (AMD EPYC), summing to 40 s.", "PBEsol+U search for the lowest filling of the orbitals (12 atoms, 15 k-points, spin-polarised, light settings): 9 s on 4 vCPUs (AMD EPYC).", "HSE06 single point (12 atoms, 48 k-points, spin-polarised): 3.8 min on 16 vCPUs (AMD EPYC).", "Together these used 89 vCPU-minutes."]}}